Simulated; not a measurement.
{"formula": "KSrB12", "space_group": "Fm-3m", "property": "optical response and colour of a metal", "method": {"name": "r²SCAN", "program": "dft", "known_error": "In our tests on 21 metals, its reflectance near 633 nm missed the measured one by 4 percentage points in the median, but by 19 to 28 in copper, TiN and AuAl₂, and in an earlier test by 38 in VN."}, "notes": ["The spectrum is that of independent particles, without local fields or spin–orbit coupling. The free electrons' damping isn't calculated, but taken as 0.1 eV. The transitions between bands are smeared by 0.1 eV, and their lifetimes, which would smooth peaks and dips, are left out.", "A reflectance is a flat surface's at normal incidence, and the colour is that of its mirror reflection in daylight. They and ε are means over polarisations. The film is free-standing and has that mean ε, and the sunlight is AM1.5G. The sphere is far smaller than the wavelength, and a value for a range is a mean over photon energy. The dip is the lowest clear local minimum from 390 to 750 nm, and its place is only rough.", "The lowest plasmon is taken as the first energy at which ε₁ rises through zero with an ε₂ under 2, or under 5 if that zero is sharp. The strongest peak of energy loss can lie far higher."], "structure": {"cell": {"a": 8.393}, "sites": [["K", "4a", 0, 0, 0], ["Sr", "4b", 0.5, 0.5, 0.5], ["B", "48g", 0.1004, 0.25, 0.25]], "relaxed_in": "r²SCAN", "starting_structure": "a calculated one from the Alexandria database"}, "values": {"unscreened_plasma_energy_of_free_electrons_eV": 3.72, "lowest_plasmon_eV": 1.64, "interband_onset_eV": null, "width_of_clear_window_above_plasmon_eV": 1.01, "reflectance_percent": {"450 nm": 27, "550 nm": 13, "633 nm": 6, "650 nm": 4}, "permittivity_at_633_nm": {"ε1": 2.5, "ε2": 0.43}, "dip_in_reflectance": {"wavelength_nm": 690, "reflectance_percent": 3}, "interband_ε2": {"0.5 eV": 13, "0.75 eV": 11, "1 eV": 3.7, "1.25 eV": 1.8, "1.5 eV": 1.0, "2 eV": 0.21, "3 eV": 5.2, "5 eV": 5.5}, "colour_CIELAB": {"L*": 42, "a*": -3, "b*": -26, "C*": 26}, "sunlight_absorbed_by_an_opaque_piece_percent": 62, "daylight_through_a_10_nm_film_percent": 93, "absorption_of_a_small_sphere_in_water_um2_per_um3": {"400 to 700 nm": 4.3, "700 to 1350 nm": 27}, "mean_interband_ε2_from_800_to_2500_nm": 6.0}, "ground_state": {"method": "r²SCAN", "program": "dft", "energy_above_hull_meV_per_atom": 0, "magnetic_order": "none"}, "notes_on_the_results": {"notes": ["With the transitions between bands, the lowest plasmon lies at 1.64 eV, where the mean ε₁ rises through zero and ε₂, with the free electrons' part, is 1.1.", "Up to 8 eV, the mean ε₂ of the transitions between bands has local peaks of 16 at 0.6 eV, 5.1 at 3.0 eV and 6.3 at 5.7 eV. It is already over 1 at 0.3 eV, the lowest energy that is looked at, so no onset is given. But it falls under 1 higher up. Counting only energies below 5 eV, it stays there longest from 1.51 eV, and that stretch ends at 2.65 eV. It stays under 1 from the plasmon up to 2.65 eV, which is a clear window of 1.01 eV.", "Between 0.5 and 5 eV, a small sphere of it in water absorbs with its most prominent peak at 1.36 eV, where its cross-section for each volume is 71 μm² per μm³ and ε is −3.2 + 2.0i. The sphere's plasmon needs ε₁ near −3.5 and a small ε₂.", "The remaining notes are on the crystal's structure and ground state.", "The ground state's Fermi level lies about 0.9 eV below a gap of about 0.4 eV, with 1 hole between them for every 14 atoms."]}, "run_times": {"this_property": ["r²SCAN single point with independent-particle optics (14 atoms, 432 k-points, 83 bands, k·p interpolation between the k-points): 12 s on 4 vCPUs (AMD EPYC)."]}}